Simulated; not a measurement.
{"title": "A matched pair for the selective deposition of Mo: MoCl₅, with IiPr as the inhibitor, on Mo(110) and on Si₃N₄", "precursor": "MoCl₅ [molybdenum pentachloride]", "inhibitor": "IiPr [1,3-diisopropylimidazol-2-ylidene]", "series": ["Selective deposition: MoCl₅ [molybdenum pentachloride], after each inhibitor, on two surfaces. The first is bare Mo(110), and the second is amorphous Si₃N₄ with 4.3 NH₂ and 4.3 NH per nm²"], "method": "Plane-wave PAW DFT, on periodic slabs. Learned potentials quenched any glass and proposed the poses and paths, and r²SCAN+rVV10 refined the lowest, so it gives the structures, bond lengths and charges. The other functionals' energies are single points on those structures, with hybrids only where the slab has a gap. A lower pose or path may exist, and only a few sorts of first reaction were searched. On a layer those were up to three sorts at what is left of the surface, and one attack on the inhibitor.", "known_errors": "Such calculations failed our test of whether they predict a measured selectivity. A kinetic rule, which we fixed beforehand, turned their energies into a call of growth on one surface, on the other, or with no selectivity. It was right for 22 of 50 published cases (44%), where always saying “no selectivity” is right for 25. Of the 25 selective cases it got 6 and had 3 backwards, and it called 9 of the other 25 selective. Where all the functionals agreed it was right for 19 of 38. On 24 further cases it got 11, as does that same guess. This tests the slabs, the energies and that rule together, and says nothing of any one energy's accuracy. The simpler comparisons of rates that are given here weren't tested themselves, and neither they nor the methods' agreement should be read as a forecast of whether or where a film grows. Each surface is one small, ideal patch, which is taken to stay as it is. A rate is that of the most reactive site that was found, however scarce, so a face with few such sites can seem as reactive as one with many. Steps, grain boundaries, dirt, later reactions, the precursor's decomposition in the gas and the growth of nuclei are left out, so a ratio of first steps' rates isn't a film's selectivity. This method's transition states missed our check against measurements: r²SCAN+rVV10 put 18 of 19, mostly of small molecules on silicon and metals, lower against the gas than experiments do, and was off by 0.38 eV on average (76% of their mean size, or 3.7 decades in a rate at 250 °C), and rev-vdW-DF2 by 0.30 eV (59%). A second check judged r²SCAN+rVV10's mean errors by pass marks that we fixed beforehand. Its measurements are mostly of small molecules, and its desorptions mostly of weakly bound ones, near 200 K. The 55 free-energy barriers to desorption from metals were 22% off, mostly too high, which passes, but is no better than guessing one value for all (rev-vdW-DF2 was 30% off, mostly too low, and misses). Without Au and Ag r²SCAN+rVV10's error is 32%, which would miss. The 31 on bare oxides and graphite were 18% off, which passes (rev-vdW-DF2 was 29% off, and misses). The 20 prefactors of desorption were 1.5 decades off, mostly too high, which only just passes, but is no better than guessing one value for all. The 16 free-energy barriers to a first reaction on metals were 26% off, mostly too low, which misses (rev-vdW-DF2 was 26% off, mostly too low, and misses). The 14 free-energy barriers to a layer's decomposition on metals were 51% off, mostly too high, which misses, and is no better than guessing one value for all (rev-vdW-DF2 was 50% off, and misses). The worst was four times too high, in a perfect layer that left its fragments no free site, and 3 more layers gave no value. The 10 chances that a precursor reacts at a collision were 4.2 decades off, too high in 8, which misses, and is no better than guessing one value for all (rev-vdW-DF2 was 4.0 decades off, too high in 8, and misses). About half of those references are our estimates from the dose that saturates a face, whereas the calculation is for its best site. The 12 chances that H₂ or CH₄ reacts at a collision with a metal were 1.6 decades off, too high in 12, which passes (rev-vdW-DF2 was 1.0 decades off, too high in 10, and passes). The 43 full layers' densities were 27% off, which misses. On metals the outcome was right for 42 of 43 molecules that react on heating, and 18 of 27 that leave whole, which misses. Another 5 of its slowest cases hadn't ended. No rate was checked for a precursor of Mo, Ru or Hf, on a native oxide, or for any precursor on a layer. The Si₃N₄ slab isn't in its lowest form. The values here count from the slab as it was prepared, unless they say otherwise.", "definitions": "Energies are electronic ones, in eV, with no zero-point term. A binding energy, a top and a reaction energy count from the surface and the molecule apart, and are negative where they lie lower. A reaction's top is its highest saddle, or what stands in for one, and its products may lie higher still. Its barrier is that top above the whole molecule's bound state, as it's given. No barrier was searched between that state and the gas or a path's start, so the desorption barrier is taken as the binding's size. A reaction's values are those of the site where its path was followed, and its product may lie lower at another. A table of the fastest reaction's rates takes each method's own fastest at each temperature. But on a layer each reaction's way in from the gas was followed too, and gives the top where it's the harder step. A star marks what is bound to the surface, and ·H a molecule or ligand that has taken up a hydrogen.", "rates": {"about": "Rates are by transition-state theory, from each named method's energies on r²SCAN+rVV10's structures, with a value for each temperature. The spread is the range of the methods' logarithms. rev-vdW-DF2 and optB88-vdW are close kin, so their agreement shows little. Gases are ideal, with their translation, rigid rotation, symmetry number and spin. Calculated vibrations are r²SCAN+rVV10's harmonic ones, of the whole molecule and of the surface's light atoms that it engages. A small imaginary one counts as real, and any under 50 cm⁻¹ is raised to that. Vibrations from the clean face are r²SCAN+rVV10's harmonic ones for the same sort of state without the inhibitor, so they leave out any entropy that crowding takes. Estimated vibrations come from a rule of ours, which turns a gas's rigid motions into soft vibrations and is fitted to calculated ones, so their prefactors are only typical ones. On 919 calculated states, most of them outside that fit, it misses the free energy's thermal part by 12% on average (about 13-fold in a rate at 280 °C), and by far more with bulky ligands, so it's shifted to match a like calculated state where there is one. Every site is taken to cover 0.2 nm², to match the calculated one, to ignore its neighbours and to trap each molecule that strikes it while it's empty. Desorption follows from that by detailed balance. “At once” marks a constant over kT/h, about 10¹³ s⁻¹, where this theory fails and no spread is given. A reaction's rate is how fast an unreacted site is converted for good, if that were its only reaction. A product can fall back until its by-product leaves, or until a further step uses it up, which is assumed to take a second. Only the time that a site spends unreacted is counted, so a rate can exceed that step's. A reaction with no barrier, whose product lies below the bound molecule, is taken straight from the gas, with no wait as that molecule, so its rate is an upper limit. An H atom that splits off an arriving molecule on a metal is assumed not to return. The rate includes the wait for a molecule, so it can't exceed the collisions, and methods that all reach that limit may still differ on the barrier. Tunnelling, other conformers and a weakly bound molecule's free gliding are left out, so the spread isn't the whole error. These are single steps on an ideal face, and not rates of growth.", "celsius": [250, 400, 550], "pressures_Pa": {"inhibitor": 100}}, "surfaces": {"Mo(110)": {"is": "bare Mo(110)", "work_function_eV": {"r²SCAN+rVV10": 4.74}}, "Si₃N₄": {"is": "amorphous Si₃N₄ with 4.3 NH₂ and 4.3 NH per nm²", "note": "This is one patch of 1.2 nm² of one glass, whose sites differ from each other and from other patches'. Its top has tetrahedra that share an edge, which may be unusually reactive.", "slab's_band_edges_from_the_vacuum_eV": {"r²SCAN+rVV10": {"highest_filled": -4.53, "lowest_empty": -0.76}, "HSE06-D3(BJ)": {"highest_filled": -5.15, "lowest_empty": -0.75}}}}, "precursor_on_the_clean_surfaces": {"Mo(110)": {"cell": "1.12 nm², 64 atoms before the gas, 3×3 k-points and 510 eV", "doubts": ["Some of these results are doubtful; see the notes after them."], "whole_molecule": {"held_by": "4 bonds between its Mo and the face's Mo and 8 bonds between its Cl and the face's Mo", "shortest_distances_Å": {"its Mo to the face's Mo": 2.58, "its Cl to the face's Mo": 2.41}, "its_most_stretched_bond": "Mo–Cl, by 16%", "bader_charge_of_the_bound_molecule_e": -1.8, "binding_energy_eV": {"r²SCAN+rVV10": -6.78, "rev-vdW-DF2": -6.31, "optB88-vdW": -6.23, "spread": "0.55 eV (8%)"}, "vibrations": "calculated", "desorption": {"log10_prefactor_per_second_at_400_C": 17.4, "log10_rate_constant_per_second": {"r²SCAN+rVV10": [-46.6, -32.3, -23.3], "rev-vdW-DF2": [-42.0, -28.8, -20.4], "optB88-vdW": [-41.3, -28.2, -19.9], "spread": [5.3, 4.1, 3.4]}}}, "fastest_reaction_by_r²SCAN+rVV10_at_400_C": {"equation": "MoCl₅ → MoCl₄* + Cl*", "doubts": ["Some of these results are doubtful; see the notes after them."], "sort": "scission of its Mo–Cl bond", "bader_charge_of_the_gas's_atoms_at_its_end_e": -2.19, "reaction_energy_eV": {"r²SCAN+rVV10": -7.56, "rev-vdW-DF2": -6.98, "optB88-vdW": -6.85, "spread": "0.71 eV (9%)"}, "vibrations": "calculated", "notes_on_the_results": {"doubts": ["No barrier was found on the path to its product, so its rate is an upper limit."]}}, "notes_on_the_results": {"doubts": ["The search for poses also met a reacted state (MoCl₅ → MoCl₃* + Cl* + Cl*) at about -7.7 eV in r²SCAN+rVV10, below the bound molecule and every product on the surface that is given. No path to it is given, so the molecule may be held more firmly than these values and rates suggest."]}}, "Si₃N₄": {"cell": "1.16 nm², 105 atoms before the gas, 1×1 k-points and 510 eV", "doubts": ["Some of these results are doubtful; see the notes after them."], "whole_molecule": {"held_by": "1 bond between its Mo and the face's N and 2 hydrogen bonds between its Cl and the face's H", "shortest_distances_Å": {"its Mo to the face's N": 1.88, "its Cl to the face's H": 2.08}, "its_most_stretched_bond": "Mo–Cl, by 10%", "bader_charge_of_the_bound_molecule_e": -0.68, "binding_energy_eV": {"r²SCAN+rVV10": -2.49, "rev-vdW-DF2": -2.27, "optB88-vdW": -2.47, "HSE06-D3(BJ)": -2.83, "spread": "0.56 eV (22%)"}, "vibrations": "calculated", "desorption": {"log10_prefactor_per_second_at_400_C": 18.3, "log10_rate_constant_per_second": {"r²SCAN+rVV10": [-4.3, 0.8, 3.9], "rev-vdW-DF2": [-2.2, 2.4, 5.2], "optB88-vdW": [-4.1, 0.9, 4.1], "HSE06-D3(BJ)": [-7.5, -1.8, 1.9], "spread": [5.3, 4.2, 3.3]}}}, "fastest_reaction_by_r²SCAN+rVV10_at_400_C": {"equation": "N–H* + MoCl₅ → N–MoCl₄* + HCl", "sort": "exchange of its Cl with the face's N–H", "lengths_at_its_top_Å": {"N–H, parting": 3.25, "Mo–Cl, parting": 3.53, "Mo–N, forming": 1.92}, "vibrations": "calculated", "log10_prefactor_per_second_at_400_C": 12.4, "notes_on_the_results": {"doubts": ["At its path's end the HCl has given its proton to another atom, so its desorption energy includes its forming again."]}}, "other_reactions": [{"equation": "MoCl₅ → MoCl₅*, with new covalent bonds", "r²SCAN+rVV10": {"reaction_energy_eV": -1.59}, "notes_on_the_results": {"doubts": ["At 400 °C its product mostly falls back."]}}], "notes_on_the_results": {"doubts": ["One of the face's protons moved to, or well towards, another atom under the bound molecule. The binding includes that, and no barrier to it was searched for."]}}}, "inhibitor_on_the_clean_surfaces": {"Mo(110)": {"cell": "1.12 nm², 64 atoms before the gas, 3×3 k-points and 510 eV", "whole_molecule": {"held_by": "7 bonds between its C and the face's Mo and 2 bonds between its N and the face's Mo", "shortest_distances_Å": {"its C to the face's Mo": 2.13, "its N to the face's Mo": 2.11}, "its_most_stretched_bond": "C–N, by 8%", "bader_charge_of_the_bound_molecule_e": -1.19, "binding_energy_eV": {"r²SCAN+rVV10": -3.86, "rev-vdW-DF2": -3.52, "optB88-vdW": -3.43, "spread": "0.43 eV (11%)"}, "vibrations": "calculated", "desorption": {"log10_prefactor_per_second_at_400_C": 19.1, "log10_rate_constant_per_second": {"r²SCAN+rVV10": [-18.0, -9.7, -4.5], "rev-vdW-DF2": [-14.7, -7.1, -2.4], "optB88-vdW": [-13.8, -6.4, -1.8], "spread": [4.2, 3.3, 2.7]}}}, "fastest_reaction_by_r²SCAN+rVV10_at_400_C": {"equation": "IiPr → C₉H₁₅N₂* + H*, by C–H scission", "doubts": ["Some of these results are doubtful; see the notes after them."], "sort": "scission of one of its C–H bonds", "lengths_at_its_top_Å": {"C–H, parting": 1.51}, "bader_charge_of_the_gas's_atoms_at_its_end_e": -2.02, "reaction_energy_eV": {"r²SCAN+rVV10": -4.29, "rev-vdW-DF2": -3.87, "optB88-vdW": -3.69, "spread": "0.60 eV (14%)"}, "vibrations": "calculated", "log10_prefactor_per_second_at_400_C": 12.4, "notes_on_the_results": {"doubts": ["By r²SCAN+rVV10 at 400 °C its H could return within a second, so its rate holds only if that H is carried off.", "Its reaction energy is that of a lower form of the product, to which no way was calculated."]}}}, "Si₃N₄": {"cell": "2.33 nm², 210 atoms before the gas, 1×1 k-points and 510 eV", "whole_molecule": {"held_by": "2 hydrogen bonds between its C and the face's H", "shortest_distances_Å": {"its C to the face's H": 2.12}, "bader_charge_of_the_bound_molecule_e": 0.03, "binding_energy_eV": {"r²SCAN+rVV10": -1.09, "rev-vdW-DF2": -1.04, "optB88-vdW": -1.28, "HSE06-D3(BJ)": -1.21, "ωB97M-V": -1.16, "spread": "0.24 eV (22%)"}, "vibrations": "calculated", "desorption": {"log10_prefactor_per_second_at_400_C": 17.3, "log10_rate_constant_per_second": {"r²SCAN+rVV10": [8.2, 10.3, 11.5], "rev-vdW-DF2": [8.7, 10.6, 11.8], "optB88-vdW": [6.3, 8.8, 10.3], "HSE06-D3(BJ)": [7.0, 9.3, 10.8], "ωB97M-V": [7.5, 9.7, 11.1], "spread": [2.4, 1.8]}}}, "fastest_reaction_by_r²SCAN+rVV10_at_400_C": {"equation": "N–H* + IiPr → N* and (IiPr·H)*", "doubts": ["Some of these results are doubtful; see the notes after them."], "sort": "protonation of its carbene by the face's N–H", "lengths_at_its_top_Å": {"N–H, parting": 1.39, "H–C, forming": 1.35}, "bader_charge_of_the_gas's_atoms_at_its_end_e": 0.57, "reaction_energy_eV": {"r²SCAN+rVV10": -0.82, "rev-vdW-DF2": -0.75, "optB88-vdW": -1.01, "HSE06-D3(BJ)": -0.86}, "vibrations": "calculated", "log10_prefactor_per_second_at_400_C": 12.3, "notes_on_the_results": {"doubts": ["By r²SCAN+rVV10 at 400 °C its product mostly falls back, so its rate rests on the assumed further step, and would be higher if that is quicker."]}}}}, "inhibitor_layers": {"Mo(110)": {"form": "a layer of C₉H₁₅N₂ from IiPr, held by C–Mo and N–Mo bonds (IiPr → C₉H₁₅N₂* + ½ H₂)", "doubts": ["Some of these results are doubtful; see the notes after them."], "molecules_in_the_cell": 3, "molecules_per_nm2": 2.0, "height_Å": 5.3, "bonds_to_the_face": {"C–Mo": {"for_each_molecule": 8.7, "mean_Å": 2.4}, "N–Mo": {"for_each_molecule": 2.0, "mean_Å": 2.11}}, "share_of_the_face_hidden_from_above": 0.93, "widest_opening_with_one_missing_Å": 5.8, "energy_of_adding_the_first_eV": {"r²SCAN+rVV10": -3.7, "rev-vdW-DF2": -3.42, "optB88-vdW": -3.27, "spread": "0.43 eV (12%)"}, "notes_on_the_results": {"doubts": ["The program warned of the cell with 4 molecules (density in vacuum)."]}}, "Si₃N₄": {"no_layer": "No layer was built, since by r²SCAN+rVV10 the whole molecule leaves within a second even at 100 °C, and no reaction that was found would leave a lasting product within an hour at 1 kPa and up to 400 °C."}}, "precursor_on_a_full_layer": {"Mo(110)": {"cell": "1.54 nm², with 166 atoms in the slab and its layer, 2×2 k-points and a cutoff of 510 eV", "doubts": ["Some of these results are doubtful; see the notes after them."], "not_searched": ["No further reaction was searched, since in the learned potential the precursor reacts freely with the face itself."], "whole_molecule": {"held_by": "the charge that it has traded with the surface, with no bond or hydrogen bond, going by distances", "shortest_distances_Å": {"its Cl to an inhibitor's H": 2.53}, "bader_charge_of_the_bound_molecule_e": -0.9, "binding_energy_eV": {"r²SCAN+rVV10": -2.66, "rev-vdW-DF2": -2.16, "optB88-vdW": -2.43, "spread": "0.50 eV (19%)"}, "vibrations": "estimated", "desorption": {"log10_prefactor_per_second_at_400_C": 16.8, "log10_rate_constant_per_second": {"r²SCAN+rVV10": [-7.4, -2.0], "rev-vdW-DF2": [-2.6, 1.8, 4.5], "optB88-vdW": [-5.2, -0.3, 2.8]}}}, "note_on_the_rates": "They take the molecule to wait as the bound ion, whose coverage isn't known. An empty site's rate, which is an upper limit, has a log10 of 4.1 at 400 °C in r²SCAN+rVV10.", "notes_on_the_results": {"doubts": ["The bound precursor is partly or wholly an ion, with no bond to the face or the layer. Such ions repel, so this binding holds only for about one to a cell, and doesn't show that they would fill the sites. No hybrid checked that transfer of charge, which semilocal functionals tend to overstate.", "The search met a form of the layer that lies 0.50 eV below the one that it was given, and its energies count from that."]}}}, "comparison": {"about": "These are calculated steps on ideal slabs, and no forecast of whether or where a film grows, even where the methods agree. A rule that we built on such steps called 22 of 50 published cases of selective deposition rightly (44%), where always saying “no selectivity” gets 25. What follows comes from the same states as the rates above. The precursor's uptake is how often an empty site gains it for at least a second. Where the bound molecule stays that long, every collision is assumed to count, less any that a calculated saddle before that state turns back. Otherwise it's the collisions times the chance of its likeliest reaction that leaves its central atom there. It has a range where a product can fall back or carry that atom off, or where the whole molecule, if it ignored its neighbours, would fill most sites but leaves within a second, as the further step that uses that state up takes a second or no time. Where r²SCAN+rVV10 has a by-product leave within that second, its calculated exit is the further step, and gives no range. By our own criterion the inhibitor stays where a lone molecule takes the layer's form within 100 s at 100 Pa, and then can't return to the gas within a second. A form that loses an H to a metal, or an acidic one to a bare metallic nitride's N or a metal's adsorbed O (whose hop to the metal is assumed), stays instead unless it's over 0.2 eV uphill in free energy, with that H adsorbed or gone as H₂ at 0.1 Pa, and always where we lack the H's energy. The layer is then taken to be complete, unless heat removes one of its molecules, or takes one over the top of a scission on a metal (other than a β hydrogen's), within a second, which may only thin it, and the precursor then has no rate. Nor has it where a form that wouldn't last crosses such a top, or loses one of two fragments other than H, sooner than it returns to the gas. Otherwise, where no form stays the surface is taken to be clean, though a few molecules may still break there, and where only another form does, whose layer wasn't calculated, the precursor has no rate. A layer is full by our own cut-off on what a further molecule gains, and a missing molecule's site is as it was before the inhibitor came. Further bonds, cross-links and reactions of a molecule's leftover ligands are left out, and only a few sorts of loss were searched. A form that has given off a by-product is assumed not to return, though on a hydroxylated oxide it might, by taking a neighbouring OH's proton.", "the_inhibitor's_fate": {"Mo(110)": {"note": "These leave out its decomposition, which has no calculated rate.", "r²SCAN+rVV10": ["stays unless it decomposes", "stays unless it decomposes", "stays unless it decomposes"], "rev-vdW-DF2": ["stays unless it decomposes", "stays unless it decomposes", "stays unless it decomposes"], "optB88-vdW": ["stays unless it decomposes", "stays unless it decomposes", "stays unless it decomposes"]}, "Si₃N₄": {"r²SCAN+rVV10": ["doesn't stay", "doesn't stay", "doesn't stay"], "rev-vdW-DF2": ["doesn't stay", "doesn't stay", "doesn't stay"], "optB88-vdW": ["doesn't stay", "doesn't stay", "doesn't stay"], "HSE06-D3(BJ)": ["doesn't stay", "doesn't stay", "doesn't stay"], "ωB97M-V": ["doesn't stay", "doesn't stay", "doesn't stay"]}}, "log10_of_the_precursor's_uptake_on_Mo(110)_over_that_on_Si₃N₄": {"without the inhibitor": {"r²SCAN+rVV10": [0.0, 0.1, 0.5], "rev-vdW-DF2": [0.0, 0.5, "0.4 to 1.4"], "optB88-vdW": [0.0, 0.0]}}, "at_400_C": {"the inhibitor": "By r²SCAN+rVV10, on Mo(110) the inhibitor stays unless it decomposes, and on Si₃N₄ it doesn't stay. On Mo(110) no rate is given for the layer's loss by heat or H₂. The film's own surface is like Mo(110), so in this model further doses of the inhibitor would fare on the film as they do there.", "without the inhibitor": "By r²SCAN+rVV10, on Mo(110) the precursor binds by 6.8 eV and stays, and is assumed to be taken up at every collision, which is an upper limit, as any barrier on its way in is left out. On Si₃N₄ the precursor is taken up by reacting (N–H* + MoCl₅ → N–MoCl₄* + HCl), at about 10^4 s⁻¹. On Si₃N₄ that uptake is an empty site's, but most sites hold the whole molecule, and so react at about 10^2 s⁻¹. Its calculated uptake is within tenfold on the two by all 3 methods. It's over 1 s⁻¹ on both by all 3 methods."}}, "run_times": {"about": "Measured hours of all the calculations that this pair draws on, most of which other records share. A card is a GPU.", "programs": ["dft", "dft", "PET-MAD-S 1.6.0", "dft-python", "simple-dftd3 1.7"], "r²SCAN+rVV10": {"core_hours": 1119.93}, "rev-vdW-DF2": {"core_hours": 98.96}, "optB88-vdW": {"core_hours": 72.88}, "HSE06-D3(BJ)": {"core_hours": 12.93, "card_hours": 0.06}, "ωB97M-V": {"core_hours": 44.16, "card_hours": 0.01}, "searches, and other runs": {"core_hours": 205.91, "card_hours": 0.12}}}